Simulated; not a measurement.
{"formula": "CoIrZnGe", "space_group": "F-43m", "property": "optical response and colour of a metal", "method": {"name": "r²SCAN", "program": "dft", "known_error": "In our tests on 21 metals, its reflectance near 633 nm missed the measured one by 4 percentage points in the median, but by 19 to 28 in copper, TiN and AuAl₂, and in an earlier test by 38 in VN."}, "notes": ["The spectrum is that of independent particles, without local fields or spin–orbit coupling. The free electrons' damping isn't calculated, but taken as 0.1 eV. The transitions between bands are smeared by 0.1 eV, and their lifetimes, which would smooth peaks and dips, are left out.", "A reflectance is a flat surface's at normal incidence, and the colour is that of its mirror reflection in daylight. They and ε are means over polarisations. The film is free-standing and has that mean ε, and the sunlight is AM1.5G. The sphere is far smaller than the wavelength, and a value for a range is a mean over photon energy.", "These are the figures of the magnetic order that is given, and can change much with that order. The plasma energy and colour can be far off if the moments are false. Its magnetic order, with its orbitals, has less symmetry than the structure, and so adds to any difference between polarisations. Domains, or warmth, would average that part out.", "The lowest plasmon is taken as the first energy at which ε₁ rises through zero with an ε₂ under 2, or under 5 if that zero is sharp. The strongest peak of energy loss can lie far higher. Over 8 eV ε₁ often grazes zero, so the plasmon can be many eV wide, and another zero could have counted. Its energy hasn't been tested against measurement.", "The remaining notes are on the crystal's structure and ground state.", "r²SCAN puts the magnetic metals Cr, Fe and Co too low in energy beside many of their compounds, so one that has been made can seem unstable, most of all where that element is among its competing phases.", "r²SCAN can give a metal moments that are too large, or that the real one lacks, and can choose the wrong order."], "structure": {"cell": {"a": 5.92}, "sites": [["Co", "4a", 0, 0, 0], ["Ir", "4b", 0.5, 0.5, 0.5], ["Zn", "4c", 0.25, 0.25, 0.25], ["Ge", "4d", 0.75, 0.75, 0.75]], "relaxed_in": "r²SCAN", "starting_structure": "a calculated one from the Open Quantum Materials Database"}, "values": {"unscreened_plasma_energy_of_free_electrons_eV": 4.92, "polarisation_of_plasmon_and_onset": "in the direction in which the crystal conducts best", "lowest_plasmon_eV": 19.98, "interband_onset_eV": null, "reflectance_percent": {"450 nm": 48, "550 nm": 56, "633 nm": 60, "650 nm": 59}, "permittivity_at_633_nm": {"ε1": -4.2, "ε2": 24}, "interband_ε2": {"0.5 eV": 33, "0.75 eV": 20, "1 eV": 19, "1.25 eV": 23, "1.5 eV": 29, "2 eV": 22, "3 eV": 9.7, "5 eV": 8.1}, "plasmonic_quality_−ε1/ε2_at_633_nm": 0.18, "colour_CIELAB": {"L*": 80, "a*": 1, "b*": 7, "C*": 7}, "sunlight_absorbed_by_an_opaque_piece_percent": 43, "daylight_through_a_10_nm_film_percent": 25, "width_of_hyperbolic_range_eV": null, "absorption_of_a_small_sphere_in_water_um2_per_um3": {"400 to 700 nm": 18, "700 to 1350 nm": 5.1}, "mean_interband_ε2_from_800_to_2500_nm": 23}, "ground_state": {"method": "r²SCAN", "program": "dft", "energy_above_hull_meV_per_atom": 96, "magnetic_order": "antiferromagnetic"}, "notes_on_the_results": {"notes": ["The free electrons' plasma energy is 4.92 eV (5.2 along a, 5.2 along b and 4.3 along c). The plasmon is given for light polarised in the direction in which the crystal conducts best. That polarisation's ε₁ first rises through zero at 1.12 eV, but with an ε₂ of 21 that is too damped to count as a plasmon. The lowest zero that is sharp, or has little loss, is the plasmon at 19.98 eV.", "Up to 8 eV, the mean ε₂ of the transitions between bands has local peaks of 30 at 1.6 eV, 11 at 6.5 eV and 17 at 7.5 eV. For light polarised in the direction in which the crystal conducts best, the ε₂ of the transitions between bands is already over 1 at 0.3 eV, the lowest energy that is looked at, so no onset is given. A clear window, in which it stays under 1 just above the plasmon, is looked for only where the plasmon lies under 5 eV.", "At 633 nm, depending on the polarisation, the reflectance runs from 58 to 64%, a contrast of 6 points.", "The absorption of a small sphere of it in water has no strong, clear peak between 0.5 and 5 eV. The sphere's plasmon needs ε₁ near −3.5 and a small ε₂.", "From 0.93 eV to 1.11 eV, ε₁ is negative for one polarisation and positive for another, and that is the widest of several such stretches. But to count as hyperbolic it has to be larger in size than ε₂ in both, and no such range is 0.05 eV wide. Within that stretch it comes nearest at 1.01 eV, where ε is −4.7 + 21i along a and 5.2 + 23i along c.", "The order of its spins splits polarisations that the structure makes alike, so its contrast between polarisations and any hyperbolic range may owe something to that order, and aren't given as values."]}, "run_times": {"this_property": ["r²SCAN single point with independent-particle optics (8 atoms, 2,048 k-points, 116 bands, k·p interpolation between the k-points, spin-polarised): 65 s on 16 vCPUs (AMD EPYC)."]}}